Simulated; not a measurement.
{"material": "amorphous Al₄₆La₂₄B₁₆Si₁₄ oxide", "nominal_atomic_percent": {"Al": 17.9, "B": 6.23, "La": 9.34, "O": 61.09, "Si": 5.45}, "how_its_cells_were_made": "The learned potential PET-MAD-S 1.6 cooled 6 melts of about 101 atoms (starting temperature 3800 to 4200 K) at 110 to 120 K/ps, with its pressure corrected to DFT's, to 45% of their starting temperature, and then to 300 K in a few ps. VASP, in r²SCAN+rVV10 without spin, then relaxed each glass's atoms and volume at 0 K. Springs kept the hot anions from pairing. So fast a quench leaves more disorder than a real glass has, and the composition may really crystallise or unmix.", "cell": "Number 6 of 6. One cell's values scatter about the glass's.", "atoms_in_the_cell": {"Al": 18, "B": 7, "La": 9, "O": 61, "Si": 5}, "structure": {"method": "A learned potential's quench, last relaxed in r²SCAN+rVV10 by our DFT code.", "cubic_cell_side_angstrom": 10.74, "positions_angstrom": {"Al": [[6.67, 5.51, 4.46], [4.89, 6.52, 0.77], [10.03, 8.48, 4.44], [10.24, 7.11, 0.62], [4.08, 6.17, 3.85], [2.86, 7.57, 7.58], [1.86, 8.11, 2.73], [2.96, 4.45, 0.26], [6.29, 3.44, 6.64], [4.74, 8.99, 1.78], [5.62, 7.34, 6.7], [9.01, 6.03, 2.93], [2.86, 0.44, 5.96], [3.57, 4.37, 8.04], [10.26, 10.31, 0.29], [0.68, 1.41, 2.52], [2.0, 7.24, 10.45], [4.01, 1.26, 3.27]], "B": [[8.7, 3.46, 4.12], [6.94, 4.52, 10.69], [0.11, 6.02, 8.6], [4.9, 3.97, 2.48], [6.25, 5.23, 8.52], [5.56, 0.29, 5.5], [0.89, 10.15, 4.46]], "La": [[8.29, 1.72, 9.46], [9.12, 4.38, 7.32], [4.26, 10.2, 8.87], [0.17, 9.22, 7.97], [9.25, 1.12, 5.7], [6.89, 1.21, 1.95], [1.24, 5.71, 5.57], [7.35, 9.04, 10.4], [1.22, 2.15, 8.88]], "O": [[3.35, 6.17, 10.62], [7.49, 2.43, 7.32], [2.85, 9.2, 1.72], [7.13, 8.14, 6.27], [2.07, 0.31, 7.51], [2.47, 6.96, 3.88], [10.13, 2.27, 7.53], [2.83, 0.47, 10.42], [1.13, 7.4, 1.28], [3.21, 5.91, 7.42], [0.66, 4.92, 8.0], [3.16, 3.6, 9.52], [1.4, 4.14, 0.82], [9.97, 8.65, 10.45], [8.56, 9.26, 3.89], [8.75, 10.09, 7.48], [9.87, 5.39, 1.4], [10.42, 2.76, 2.09], [8.72, 0.11, 0.87], [10.65, 9.7, 5.58], [0.33, 0.72, 4.07], [10.47, 0.39, 9.51], [2.26, 10.11, 4.75], [3.02, 1.85, 4.76], [5.08, 8.3, 0.14], [0.59, 9.09, 3.42], [6.57, 9.16, 2.16], [7.19, 4.81, 5.99], [4.57, 0.36, 6.46], [6.42, 9.53, 8.34], [1.4, 7.67, 6.65], [6.44, 0.41, 10.4], [6.85, 10.74, 5.91], [4.97, 2.63, 2.67], [4.44, 0.1, 1.83], [5.24, 6.49, 5.19], [6.39, 5.67, 0.44], [5.43, 4.89, 3.34], [10.08, 6.73, 4.21], [0.51, 6.39, 9.9], [2.36, 8.34, 9.14], [9.97, 3.36, 10.25], [7.16, 3.32, 0.51], [7.3, 4.67, 9.27], [0.86, 0.07, 1.31], [8.16, 4.6, 3.52], [5.11, 3.07, 5.5], [9.83, 6.69, 8.01], [3.13, 4.58, 4.52], [5.37, 4.23, 8.0], [4.21, 4.54, 1.46], [2.81, 3.31, 6.84], [5.32, 0.45, 4.18], [8.12, 2.24, 3.89], [4.3, 8.41, 7.16], [8.83, 7.6, 1.8], [4.58, 7.25, 2.4], [9.71, 3.6, 5.06], [7.4, 6.89, 3.56], [6.11, 6.5, 8.22], [2.48, 1.4, 2.3]], "Si": [[3.54, 3.27, 5.38], [7.73, 8.33, 2.89], [10.55, 3.89, 0.93], [2.67, 0.1, 1.23], [7.3, 9.56, 6.99]]}}, "density": {"method": "The volume that VASP's r²SCAN+rVV10 gave after the learned potential's quench.", "known_error": "It was 4% from the measured density (root mean square) in 45 oxide glasses and dense films.", "g_per_cm3": 3.92}, "thermal_conductivity": {"method": "Calculated by the harmonic theory of Allen and Feldman, in r²SCAN+rVV10 without spin, by our plane-wave PAW DFT code. That relaxed the cell's atoms again at its volume, to 0.003 eV/Å, and found its force constants by perturbation theory, at 500 eV and Γ. They were interpolated to 4×4×4 wavevectors, with the long-ranged forces of the Born charges. A mode's diffusivity sums its couplings to the others by the heat flux, and we gave that sum's delta function a Gaussian's standard deviation of 1.4 meV, which is four spacings of the lower half of the modes. The modes have Bose–Einstein statistics, and the structure is frozen at every temperature. Anharmonicity, the long free paths of sound waves, any electrons' heat and a film's interfaces are left out.", "known_error": "It usually reads low, and it failed its check on films. For about 55 bulk oxide glasses at room temperature, it gave a median 0.8 of the measured value, and 0.65 to 1.1 for eight in ten. About a quarter of those were measured as diffusivities, which we multiplied by our own heat capacities. For 19 oxide and nitride films the median was 0.8 too, but that range was 0.5 to 1.6, and it predicted the changes between one laboratory's films no better than assuming none. In–Zn and In–Ga–Zn oxides read 0.45 to 0.75, and no oxide of Hf or Zr could be checked. Other temperatures are nearly unchecked, and the cold values can be much lower still, as Si₃N₄'s was at 100 K.", "at_300_k_w_per_m_k": 0.79, "along_x_y_and_z_at_300_k_w_per_m_k": [0.827, 0.789, 0.754], "by_temperature_w_per_m_k": {"100 K": 0.372, "150 K": 0.532, "200 K": 0.647, "250 K": 0.73, "300 K": 0.79, "400 K": 0.868, "500 K": 0.914, "600 K": 0.942}}, "dielectric_response": {"method": "Perturbation theory in r²SCAN+rVV10 by our DFT code, on a shifted 2×2×2 mesh, with the ions' part from the harmonic modes at Γ. One soft mode can dominate that part in a cell.", "known_error": "These weren't themselves checked against measurements. In 356 oxide cells both constants were a median 2% above those of a method in VASP, whose static constant erred by about 25% against measured oxides. That one was 1.6 to 1.8 times too high for five of nine films with much La or Zr, and only 0.4 to 0.6 of the four highest measured constants, those of Nb₂O₅, SrTa₂O₆, LaLuO₃ and a bismuth borate.", "electronic_dielectric_constant": 3.04, "static_dielectric_constant": 11.8, "mean_born_charges_e": {"Al": 2.78, "B": 2.23, "La": 3.9, "O": -1.92, "Si": 3.25}}, "run_times": ["r²SCAN+rVV10 relaxation, perturbation theory with a field and Allen–Feldman sums in our DFT code (100 atoms): 412 s on 16 vCPUs (AMD EPYC)."]}